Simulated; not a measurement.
{"formula": "NaCdGe", "space_group": "Imm2", "property": "orbital make-up of the electronic states", "method": {"name": "r²SCAN, with Löwdin's projections of the states", "program": "our DFT code", "known_error": "In our tests on 61 crystals, our DFT code and VASP agreed within 0.05 eV on a centre and 1 point on a share nine times in ten, but another choice of orbitals often changes a share by 10 to 60% of itself, and typically moves a centre by 0.1 eV, or by 0.3 for an early metal's d and 0.7 for a metal's p."}, "notes": ["Our DFT code projects the states on free atoms' orbitals, made orthogonal by Löwdin's method, and our own script averages over energy, so counts and shares are approximate.", "A shell's centre is the mean energy of the middle 80% of its filled states, over all its element's atoms, and its marks are the means around their 10% and 90% points. Its count includes its share of the bonds, so a formally empty shell has one too.", "In our tests against measurement (in arXiv:1505.05245 and arXiv:2007.11150), r²SCAN put the d states of Zn and Cd 1.6 to 3.2 eV too high.", "Energies are from the Fermi level, and states are counted down to −17 eV. A shell may have gaps between its marks, so its centre is a mean and needn't be a level. Weight in a distant band can pull a mark far out, and the centre too.", "Densities of states are of both spins, and are converged to about 5%, except beside narrow peaks and in dips. Those at the Fermi level are averaged over about 0.1 eV, so beside a steep edge they take in its tail."], "caution": "Some of these results are doubtful; see the notes after them.", "values": {"filled_shells": {"Cd 4d": {"electrons_per_atom": 10.0, "centre_eV": -9.5, "lower_mark_eV": -9.8, "upper_mark_eV": -9.1}, "Ge 4s": {"electrons_per_atom": 1.7, "centre_eV": -8.55, "lower_mark_eV": -10.6, "upper_mark_eV": -4.1}, "Ge 4p": {"electrons_per_atom": 3.6, "centre_eV": -2.63, "lower_mark_eV": -6.1, "upper_mark_eV": -0.8}}, "states_at_the_fermi_level_per_eV_per_atom": 0.26, "mean_states_per_eV_per_atom_in_ranges_from_the_fermi_level": {"−1.5 to 0 eV": 0.23, "−0.3 to 0 eV": 0.23, "0 to 0.3 eV": 0.25, "0 to 1.5 eV": 0.34}, "shares_at_the_fermi_level_percent": {"Ge 4p": 38, "Ge 4s": 3, "Cd 4d": 1, "the rest": 58}, "states_at_the_fermi_level_per_eV_per_atom_of_its_element": {"Cd 4d": 0.008, "Ge 4s": 0.022, "Ge 4p": 0.3}}, "structure": {"cell": {"a": 4.694, "b": 7.07, "c": 8.103}, "sites": [["Na", "2a", 0, 0, 0], ["Na", "2b", 0, 0.5, 0.0689], ["Cd", "4d", 0, 0.2263, 0.3749], ["Ge", "4d", 0, 0.3123, 0.7048]], "relaxed_in": "r²SCAN", "starting_structure": "a guess, made by putting other elements into another crystal's structure, and relaxing or resizing it with learned potentials"}, "ground_state": {"method": "r²SCAN", "program": "our DFT code", "energy_above_hull_meV_per_atom": 17, "magnetic_order": "none"}, "notes_on_the_results": {"notes": ["Within 1.5 eV of the Fermi level the density of states, per eV and atom and averaged over about 0.1 eV, is highest (0.44) at +0.95 eV. Within 1.5 eV of the Fermi level it is lowest (0.19) at −0.35 eV.", "The rest of the states lies in shells that aren't named, such as most elements' outer s, or in no orbital, as between the atoms. At the Fermi level it is so large that the named shells are a poor description. Most metals' empty p shells aren't projected on, so their neighbours' counts and shares take in part of that weight.", "The remaining notes are on the crystal's structure and ground state.", "Learned potentials relaxed some other structures of this formula and put them higher, and DFT didn't calculate them, so one may still be lower."]}, "run_times": {"this_property": ["Our DFT code, r²SCAN single point with density of states (6 atoms, 9×9×9 k-mesh, 16×16×16 k-mesh for the density of states): 62 s on 16 vCPUs (Intel Xeon)."]}}